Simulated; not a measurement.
{"formula": "La10Ga3Bi3", "space_group": "P-62m", "property": "electric field gradients and quadrupole couplings", "method": {"name": "r²SCAN", "program": "dft", "known_error": "In our tests on 74 crystals, 83 quadrupole couplings of various elements lay typically 10% from the measured ones, and within 25% four times in five, though small ones can be far off."}, "notes": ["The gradients are for atoms at rest. Vzz is the tensor's principal value of largest size. A coupling is the size of eQVzz/h, for the isotope's tabulated quadrupole moment Q (Stone, IAEA, INDC(NDS)-0833, 2021, and for Bi arXiv:2503.19488). A site's number counts its element's sites in the structure's order. The gradients are calculated with harder PAW data than usual, which can change the gradients at elements other than Bi by about a tenth.", "Spin–orbit coupling is left out, which can move the gradients at and beside Bi. In our tests it moved some heavy elements' by next to nothing, and Bi's in Bi₂Se₃ by over half.", "At La1, La2, La3 and Ga, a coarser mesh of k-points may change the gradient by up to a quarter, or by 0.04 × 10²¹ V/m² where it is small."], "structure": {"cell": {"a": 9.386, "c": 6.981}, "sites": [["La", "3f", 0.2374, 0, 0], ["La", "3g", 0.7544, 0, 0.5], ["La", "4h", "1/3", "2/3", 0.2197], ["Ga", "3f", 0.6077, 0, 0], ["Bi", "3g", 0.3943, 0, 0.5]], "relaxed_in": "r²SCAN", "starting_structure": "a calculated one from the Alexandria database"}, "values": {"sites": {"La1": {"Vzz_1e21_V_per_m2": -12.0, "asymmetry": 0.13, "isotope": "139La", "quadrupole_coupling_size_MHz": 59.6, "highest_NQR_line_MHz": 12.8}, "La2": {"Vzz_1e21_V_per_m2": 4.67, "asymmetry": 0.66, "isotope": "139La", "quadrupole_coupling_size_MHz": 23.3, "highest_NQR_line_MHz": 4.75}, "La3": {"Vzz_1e21_V_per_m2": 13.5, "asymmetry": 0.0, "isotope": "139La", "quadrupole_coupling_size_MHz": 67.1, "highest_NQR_line_MHz": 14.4}, "Ga": {"Vzz_1e21_V_per_m2": -4.98, "asymmetry": 0.75, "isotope": "69Ga", "quadrupole_coupling_size_MHz": 20.6, "highest_NQR_line_MHz": 11.2}, "Bi": {"Vzz_1e21_V_per_m2": 22.7, "asymmetry": 0.44, "Vzz_axis": "along c", "isotope": "209Bi", "quadrupole_coupling_size_MHz": 232, "highest_NQR_line_MHz": 38.0}}}, "ground_state": {"method": "r²SCAN", "program": "dft", "energy_above_hull_meV_per_atom": 67, "magnetic_order": "none"}, "notes_on_the_results": {"notes": ["By Löwdin's projections, Bi's p orbital along the axis of Vzz holds 1.22 electrons, and the two across it 1.26 each on average. These counts move charge from anions to cations, so they compare only between sites with like neighbours, and to about 0.03 electron. In our tests an imbalance of under 0.2 electron followed the gradient poorly."]}, "run_times": {"this_property": ["r²SCAN single point with electric field gradients (16 atoms, 441 k-points, 800 eV cutoff): 55 s on 16 vCPUs (AMD EPYC).", "r²SCAN single point with electric field gradients (16 atoms, 189 k-points, 800 eV cutoff): 11 min on 4 vCPUs (Intel Xeon).", "r²SCAN single point (16 atoms, 189 k-points): 3.5 min on 4 vCPUs (Intel Xeon).", "Together these used 72 vCPU-minutes."]}}